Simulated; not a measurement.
{"formula": "Hf2InC", "space_group": "P6_3/mmc", "property": "sound speeds, the Debye temperature, and rough estimates of the thermal conductivity", "method": {"name": "Christoffel's equation for sound, starting from the crystal as relaxed in MS2", "program": "VASP 6.6.1", "run_in": "MS2", "by_quantity": ["Debye temperature, longitudinal speed of sound, transverse speed of sound: MS2, from the elastic constants"], "in_general": "The elastic constants, from strained cells in the ground state's own method, give the speeds and the Debye temperature. Cahill's model gives the conductivity of a glass, and Slack's formula a rough one for the crystal, with no scattering calculated and the anharmonicity guessed from Poisson's ratio. In our test on 51 measured crystals, with r²SCAN's elastic constants, Slack's was typically off by a factor of 2.6, either way. The ground state's own program gives the stresses. Our own scripts fit the elastic constants to them, and apply the published formulas."}, "values": {"longitudinal_sound_speed_of_a_polycrystal_in_km/s": 4.89, "shear_sound_speed_of_a_polycrystal_in_km/s": 2.95, "Debye_mean_of_the_sound_speeds_in_km/s": 3.25, "highest_sound_speed_in_any_direction_in_km/s": 5.06, "lowest_sound_speed_in_any_direction_in_km/s": 2.79, "acoustic_impedance_of_a_polycrystal_in_MRayl": 56.9, "Debye_temperature_from_the_elastic_constants_in_K": 375, "least_lattice_thermal_conductivity_at_300_K_by_Cahill's_model_in_W/(m_K)": 0.82, "lattice_thermal_conductivity_at_300_K_by_Slack's_formula_in_W/(m_K)": null}, "structure": {"cell": {"a": 3.292, "c": 14.706}, "sites": [["Hf", "4f", "1/3", "2/3", 0.5825], ["In", "2c", "1/3", "2/3", 0.25], ["C", "2a", 0, 0, 0]], "relaxed_in": "MS2", "starting_structure": "a calculated one from the Materials Project"}, "notes_on_the_results": {"notes": ["Sound, from the elastic constants by VASP's MS2: in a polycrystal 4.89 km/s lengthwise and 2.95 in shear, from a bulk modulus of 143 GPa, a shear modulus of 101 GPa and a density of 11.64 g/cm³. Its acoustic impedance is 56.9 MRayl.", "The three waves' speeds in km/s are 5.06, 3.11 and 2.79 along a; 4.75, 2.79 and 2.79 along c. Over all directions they range from 2.79 to 5.06.", "Debye temperature: 375 K, from a mean speed of 3.25 km/s, which is over the single crystal's directions and weights the slowest waves most.", "Cahill's model gives 0.82 W/(m K) at 300 K for the conductivity that its lattice would have as a glass, which is roughly the least that it could have.", "In MS2 it is a metal, whose electrons carry and scatter heat, so Slack's estimate is left out."]}, "run_times": {"this_calculation": ["The learned potential PET-OMat, finite-difference Hessian to precondition DFT's relaxation, 4 runs (8 atoms): 10 to 12 s each on 4 vCPUs (AMD EPYC), summing to 44 s.", "VASP, MS2 relaxation in a fixed cell for the elastic constants, 2 runs (8 atoms, 2,205 k-points, 3 steps): 12 min each on 16 vCPUs.", "VASP, MS2 relaxation in a fixed cell for the elastic constants, 2 runs (8 atoms, 2,205 k-points): 37 min (3 steps) and 54 min (6 steps) on 32 vCPUs.", "Together these used 55 vCPU-hours."]}}